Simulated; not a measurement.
{"formula": "PdZn2In", "space_group": "P6_3/mmc", "property": "optical response and colour of a metal", "method": {"name": "r²SCAN", "program": "dft", "known_error": "In our tests on 21 metals, its reflectance near 633 nm missed the measured one by 4 percentage points in the median, but by 19 to 28 in copper, TiN and AuAl₂, and in an earlier test by 38 in VN."}, "notes": ["The spectrum is that of independent particles, without local fields or spin–orbit coupling. The free electrons' damping isn't calculated, but taken as 0.1 eV. The transitions between bands are smeared by 0.1 eV, and their lifetimes, which would smooth peaks and dips, are left out.", "A reflectance is a flat surface's at normal incidence, and the colour is that of its mirror reflection in daylight. They and ε are means over polarisations. The film is free-standing and has that mean ε, and the sunlight is AM1.5G. The sphere is far smaller than the wavelength, and a value for a range is a mean over photon energy.", "The lowest plasmon is taken as the first energy at which ε₁ rises through zero with an ε₂ under 2, or under 5 if that zero is sharp. The strongest peak of energy loss can lie far higher. Over 8 eV ε₁ often grazes zero, so the plasmon can be many eV wide, and another zero could have counted. Its energy hasn't been tested against measurement."], "values": {"unscreened_plasma_energy_of_free_electrons_eV": 6.9, "least_unscreened_plasma_energy_over_polarisations_eV": 5.64, "polarisation_of_plasmon_and_onset": "across c", "lowest_plasmon_eV": 12.35, "interband_onset_eV": null, "reflectance_percent": {"450 nm": 68, "550 nm": 67, "633 nm": 60, "650 nm": 59}, "permittivity_at_633_nm": {"ε1": 0.66, "ε2": 28}, "interband_ε2": {"0.5 eV": 21, "0.75 eV": 11, "1 eV": 9.1, "1.25 eV": 17, "1.5 eV": 17, "2 eV": 28, "3 eV": 12, "5 eV": 5.4}, "colour_CIELAB": {"L*": 85, "a*": -4, "b*": -2, "C*": 4}, "sunlight_absorbed_by_an_opaque_piece_percent": 32, "daylight_through_a_10_nm_film_percent": 14, "width_of_hyperbolic_range_eV": 0.0, "absorption_of_a_small_sphere_in_water_um2_per_um3": {"400 to 700 nm": 11, "700 to 1350 nm": 5.7}, "mean_interband_ε2_from_800_to_2500_nm": 13}, "structure": {"cell": {"a": 4.5, "c": 7.867}, "sites": [["Pd", "2c", "1/3", "2/3", 0.25], ["Zn", "4f", "1/3", "2/3", 0.5762], ["In", "2b", 0, 0, 0.25]], "relaxed_in": "r²SCAN", "starting_structure": "a guess, made by putting other elements into a known structure and scaling its cell"}, "ground_state": {"method": "r²SCAN", "program": "dft", "energy_above_hull_meV_per_atom": 131, "magnetic_order": "none"}, "notes_on_the_results": {"notes": ["The free electrons' plasma energy is 6.90 eV (7.4 across c and 5.6 along c). The plasmon is given for light polarised across c, where the crystal conducts best. With the transitions between bands, the lowest plasmon lies at 12.35 eV, where that polarisation's ε₁ rises through zero and ε₂, with the free electrons' part, is 0.95.", "Up to 8 eV, the mean ε₂ of the transitions between bands has local peaks of 30 at 2.1 eV and 6.1 at 5.5 eV. For light polarised across c, the ε₂ of the transitions between bands is already over 1 at 0.3 eV, the lowest energy that is looked at, so no onset is given. A clear window, in which it stays under 1 just above the plasmon, is looked for only where the plasmon lies under 5 eV.", "At 633 nm, by axis, ε is −5.5 + 26i across c and 13 + 31i along c. Depending on the polarisation, it reflects 62% across c and 57% along c, a contrast of 6 points by the unrounded values.", "Between 0.5 and 5 eV, a small sphere of it in water absorbs with its most prominent peak at 1.11 eV, where its cross-section for each volume is 6.4 μm² per μm³ and ε is −3.3 + 8.7i for the polarisation that absorbs most. By 5 eV that cross-section has risen further, to 91. The sphere's plasmon needs ε₁ near −3.5 and a small ε₂.", "From 1.15 eV to 2.18 eV, ε₁ is negative for one polarisation and positive for another. But to count as hyperbolic it has to be larger in size than ε₂ in both, and no such range is 0.05 eV wide. Within that stretch it comes nearest at 1.50 eV, where ε is −8.0 + 18i across c and 7.9 + 18i along c."]}, "run_times": {"this_property": ["r²SCAN single point with independent-particle optics (8 atoms, 600 k-points, 109 bands, k·p interpolation between the k-points): 84 s on 4 vCPUs (Intel Xeon)."]}}